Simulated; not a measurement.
{"material": "Hf0.5Zr0.5O2 with Sn on 6.25% of the cation sites, as a (111) film at 0% biaxial strain", "series": ["Hf0.5Zr0.5O2 with 2 X on cation sites, in a cell of 32 formula units, as a (111) film at 0% strain: the element X changes", "Fluorite oxides with 2 Sn on cation sites, in a cell of 32 formula units, as a (111) film at 0% strain: the host changes", "Hf0.5Zr0.5O2 with 2 Sn on cation sites, in a cell of 32 formula units, as a (111) film: the strain changes"], "method": "Plane-wave PAW DFT in our DFT code, with static nuclei, in a neutral periodic cell of 32 formula units, Hf15Zr15Sn2O64. Structures were searched with the learned potential PET-MAD, which also proposed the steps, and relaxed on r²SCAN+rVV10's forces at the k-point (¼, ¼, ¼). Values in r²SCAN, PBEsol and LDA are each relaxed again in that functional, on its own lattice, and HSE06's are single points on the r²SCAN+rVV10 structures. Energies, gaps and charges are taken on four k-points that include Γ, after a search for lower electronic states, which also tries spin in the main method, and in the others if the gap is narrow. A gap is between the last filled and the first empty level there, a defect's included. The smooth cutoff is centred at 570 eV, or 510 eV in HSE06. The film is a bulk cell with no surfaces, whose plane is held at this strain from the same composition's stress-free polar phase (positive is tensile). It can stretch and shear out of that plane. The polar phase's long axis is a, its polar and spacer layers alternate along b, and its polar axis is c. Space groups are those of the pure oxides. The starting state was tested for a plateau by relaxing its atoms further, towards 0.001 eV/Å, and then its cell if they moved, and any fall of over 0.5 meV per formula unit was kept. The reversed states and any minimum on a route weren't tested so. The cations are in one fixed quasi-random arrangement. Coordinations are Hoppe's effective ones, with their weighted bond lengths. The dopants' and vacancies' sites aren't searched again in the reversed state, so it can differ in energy. Uniform reversal is a climbing elastic band on which the rows of anions along c are held in step, as is the ions' net shift along a and b. The atoms are otherwise free. A barrier is its top over the starting state. That top wasn't tested for a second unstable direction, so a lower way may lie beside it. The polarisation is half the charge that a reversal moves along c, by Berry phases. Those phases, and the images' and the reversed state's energies, are at (¼, ¼, ¼). The steepest slope is the field along c at which the band's own path would run downhill throughout. Nothing is relaxed in a field, so it only estimates the intrinsic coercive field. Real films switch by nuclei and moving walls, at lower fields. The free path holds no atoms, and its barrier depends on the cell's size. It was searched with PET-MAD, on which its way between the saddles rests. The other methods have only the saddle that is highest in the main one.", "known_errors": ["The checks against measurements give mean differences, for r²SCAN+rVV10 unless another method is named. Our marks were set beforehand. A value's is in brackets, and changes between compositions or stresses have to be within 50% of their size, with 80% going the right way.", "The polarisation by the tetragonal route, against spontaneous ones inferred from Y-doped HfO2 films: 12% off on 3 values (mark 20%). This met our marks.", "That polarisation, against √3 times the remanent one of (111) HfO2 films with Ce, Y or Zr: 2.1 times as large on 5 values (mark 20%); the changes are 46% off; 2 of 2 go the right way. This missed our marks. A remanent value counts only the part of a film that is polar and switches.", "The steepest slope of a uniform reversal's energy against its polarisation, on the route where it's least, against the coercive fields along c of (111) HfO2 films with Ce, Y or Zr: 7.7 times as large on 5 values (mark 50%). This missed our marks. Films switch by nuclei and moving walls.", "Barriers have no measured values. Other dopants weren't checked, nor the effects of vacancies or strain.", "VASP's r²SCAN+rVV10 differs by 4% on 22 barriers (of 74 meV per formula unit on average).", "In undoped crystals, on 24 barriers (of 106 meV per formula unit on average), the differences from the RPA are 5% for r²SCAN+rVV10, 7% for r²SCAN, 5% for PBEsol, 9% for LDA and 12% for HSE06.", "The free path is searched twice, the second time harder, and the lower sound one is kept. ", "Our DFT code warns that the Berry phases' mesh is coarse, but 2×2×4 k-points changed 15 polarisations by 0.3% at most.", "Another quasi-random arrangement of the dopants changed 48 uniform barriers by 11% on average, and 37 meV per formula unit at most."], "starting_state": {"r²SCAN+rVV10": {"a_b_c_A": [5.257, 5.034, 5.062], "volume_per_cation_site_A3": 33.49, "by_element": {"Sn": {"coordination": 6.5, "bond_A": 2.114, "bader_charge_e": 2.6}, "Hf": {"coordination": 6.8, "bond_A": 2.132, "bader_charge_e": 2.73}, "Zr": {"coordination": 6.8, "bond_A": 2.145, "bader_charge_e": 2.69}, "O": {"coordination": 3.4, "bond_A": 2.136, "bader_charge_e": -1.35}}, "mean_anion_shifts_from_fluorite_A": {"tetragonal_along_a": 0.358, "polar_along_c": 0.28, "antipolar_along_c": 0.284}, "mean_stress_in_the_plane_GPa": -0.2}, "gap_eV": {"r²SCAN+rVV10": 4.32, "HSE06": 5.42}}, "uniform_reversal": {"by the tetragonal structure": {"motion": "The threefold oxygens go back through their fluorite sites, and the same layers end polar.", "barrier_meV_per_formula_unit": {"r²SCAN+rVV10": 58.7, "r²SCAN": 58.3, "PBEsol": 54.4, "LDA": 53.5, "HSE06": 53.8}, "polarisation_uC_per_cm2": {"r²SCAN+rVV10": 52.2, "r²SCAN": 49.7, "PBEsol": 52.8, "LDA": 55.4}, "steepest_slope_as_a_field_there_and_back_MV_per_cm": {"r²SCAN+rVV10": [14.3, 14.5], "r²SCAN": [15.1, 14.4], "PBEsol": [13.5, 13.8], "LDA": [14.1, 14.2]}, "reversed_state's_energy_meV_per_formula_unit": {"r²SCAN+rVV10": 1.3, "r²SCAN": 1.5, "PBEsol": 1.0, "LDA": 1.1}, "r²SCAN+rVV10": {"tetragonal_minimum": "yes", "polarisation_normal_to_the_film_uC_per_cm2": 30.5, "anions'_mean_travel_against_the_cations_A": 0.561, "effective_charge_of_an_anion_over_that_travel_e": -1.95, "images": {"charge_switched_uC_per_cm2": [0.0, 7.0, 13.9, 21.5, 31.4, 39.0, 50.8, 64.2, 73.0, 82.9, 90.5, 97.3, 104.4], "energy_meV_per_formula_unit": [0.0, 8.4, 27.5, 47.8, 58.2, 55.4, 50.9, 55.5, 58.8, 49.6, 29.4, 9.9, 1.3], "largest_force_left_eV_per_A": 0.03}}, "top": {"r²SCAN+rVV10": {"a_b_c_A": [5.229, 5.066, 5.071], "angles_deg": [89.6, 90.2, 90.0], "volume_per_cation_site_A3": 33.58, "by_element": {"Sn": {"coordination": 5.5, "bond_A": 2.063, "bader_charge_e": 2.59}, "Hf": {"coordination": 6.3, "bond_A": 2.123, "bader_charge_e": 2.74}, "Zr": {"coordination": 6.4, "bond_A": 2.137, "bader_charge_e": 2.7}, "O": {"bond_A": 2.126, "bader_charge_e": -1.35}}, "mean_anion_shifts_from_fluorite_A": {"tetragonal_along_a": 0.306, "polar_along_c": -0.104, "antipolar_along_c": -0.077}, "mean_stress_in_the_plane_GPa": -0.6}, "gap_eV": {"r²SCAN+rVV10": 4.56, "HSE06": 5.67}}}, "with the layers changing roles": {"motion": "The spacer layers turn polar as the polar ones turn into spacers. Halfway is the Pbcn structure, or the tetragonal one where the antipolar shift vanishes.", "barrier_meV_per_formula_unit": {"r²SCAN+rVV10": 73.7, "r²SCAN": 50.7, "PBEsol": 70.3, "HSE06": 39.4}, "HSE06_along_the_band": {"about": "The r²SCAN+rVV10 top is image 6, where the start is 0. HSE06 was run on each inner image whose r²SCAN+rVV10 energy over the start is positive and exceeds 80% of HSE06's at that top, and its highest counts as its top. Its own path wasn't relaxed.", "energy_by_image_meV_per_formula_unit": {"2": 22.1, "3": 36.1, "4": 39.2, "5": 38.1, "6": 38.1, "7": 38.5, "8": 39.4, "9": 35.3, "10": 21.3}}, "another_way": "In r²SCAN+rVV10 this band keeps an antipolar shift halfway, as the Pbcn structure does. A second band to the same state, begun by the tetragonal structure, has a barrier of 59.3 meV per formula unit. So this route's other values aren't for the lowest way to that state.", "polarisation_uC_per_cm2": {"r²SCAN+rVV10": 52.1, "r²SCAN": 49.5, "PBEsol": 52.7, "LDA": 55.4}, "steepest_slope_as_a_field_there_and_back_MV_per_cm": {"r²SCAN+rVV10": [13.0, 12.7], "r²SCAN": [10.4, 10.1], "PBEsol": [12.8, 12.4]}, "reversed_state's_energy_meV_per_formula_unit": {"r²SCAN+rVV10": 0.1, "r²SCAN": 0.1, "PBEsol": 0.1, "LDA": 0.1}, "no_field": "In LDA the band takes another way, or is too irregular for one.", "antipolar_shift_near_halfway_A": {"r²SCAN+rVV10": 0.26, "r²SCAN": 0.28, "PBEsol": 0.26, "LDA": 0.02}, "r²SCAN+rVV10": {"polarisation_normal_to_the_film_uC_per_cm2": 30.4, "anions'_mean_travel_against_the_cations_A": 0.56, "effective_charge_of_an_anion_over_that_travel_e": -1.94, "images": {"charge_switched_uC_per_cm2": [0.0, 9.1, 19.2, 29.2, 37.8, 45.0, 52.0, 59.1, 66.6, 75.3, 85.2, 95.2, 104.2], "energy_meV_per_formula_unit": [0.0, 11.7, 38.2, 60.9, 70.9, 73.6, 74.0, 73.4, 70.2, 59.4, 37.1, 11.6, 0.1], "largest_force_left_eV_per_A": 0.03}}, "top": {"r²SCAN+rVV10": {"a_b_c_A": [5.46, 4.998, 5.152], "angles_deg": [89.4, 86.9, 88.1], "volume_per_cation_site_A3": 35.07, "by_element": {"Sn": {"coordination": 5.8, "bond_A": 2.064, "bader_charge_e": 2.6}, "Hf": {"coordination": 5.8, "bond_A": 2.09, "bader_charge_e": 2.73}, "Zr": {"coordination": 5.8, "bond_A": 2.106, "bader_charge_e": 2.69}, "O": {"coordination": 3.0, "bond_A": 2.098, "bader_charge_e": -1.35}}, "mean_anion_shifts_from_fluorite_A": {"tetragonal_along_a": 0.441, "polar_along_c": 0.001, "antipolar_along_c": 0.261}, "mean_stress_in_the_plane_GPa": -1.1}, "gap_eV": {"r²SCAN+rVV10": 4.68, "HSE06": 5.8}}}, "across the cation planes": {"motion": "The threefold oxygens go on through a plane of cations, by the Pbcm structure. That moves charge the opposite way to the other two routes.", "barrier_meV_per_formula_unit": {"r²SCAN+rVV10": 151.4, "r²SCAN": 164.9, "PBEsol": 154.6, "LDA": 152.3, "HSE06": 182.0}, "polarisation_uC_per_cm2": {"r²SCAN+rVV10": 69.0, "r²SCAN": 70.8, "PBEsol": 68.6, "LDA": 68.0}, "steepest_slope_as_a_field_there_and_back_MV_per_cm": {"r²SCAN+rVV10": [15.1, 15.6], "r²SCAN": [15.8, 16.3], "PBEsol": [15.6, 16.1], "LDA": [16.0, 16.8]}, "reversed_state's_energy_meV_per_formula_unit": {"r²SCAN+rVV10": 0.6, "r²SCAN": 0.7, "PBEsol": 0.5, "LDA": 0.5}, "r²SCAN+rVV10": {"polarisation_normal_to_the_film_uC_per_cm2": 40.2, "anions'_mean_travel_against_the_cations_A": 0.706, "effective_charge_of_an_anion_over_that_travel_e": -2.04, "images": {"charge_switched_uC_per_cm2": [0.0, 8.0, 19.0, 33.7, 50.9, 69.7, 87.9, 104.7, 119.1, 129.9, 138.0], "energy_meV_per_formula_unit": [0.0, 8.9, 38.4, 84.7, 130.9, 151.2, 131.8, 86.3, 39.3, 9.6, 0.6], "largest_force_left_eV_per_A": 0.04}}, "top": {"r²SCAN+rVV10": {"a_b_c_A": [5.283, 4.991, 4.992], "angles_deg": [91.4, 90.5, 90.2], "volume_per_cation_site_A3": 32.9, "by_element": {"Sn": {"coordination": 5.9, "bond_A": 2.085, "bader_charge_e": 2.58}, "Hf": {"coordination": 6.1, "bond_A": 2.116, "bader_charge_e": 2.72}, "Zr": {"coordination": 6.1, "bond_A": 2.129, "bader_charge_e": 2.68}, "O": {"coordination": 3.0, "bond_A": 2.106, "bader_charge_e": -1.35}}, "mean_anion_shifts_from_fluorite_A": {"tetragonal_along_a": 0.366, "polar_along_c": 0.627, "antipolar_along_c": 0.627}, "mean_stress_in_the_plane_GPa": 1.9}, "gap_eV": {"r²SCAN+rVV10": 4.41, "HSE06": 5.39}}}}, "easiest_uniform_route": {"r²SCAN+rVV10": "by the tetragonal structure or with the layers changing roles (within 2 meV)", "r²SCAN": "with the layers changing roles", "note": "r²SCAN+rVV10 counts the second band with the layers changing roles. The other methods have only the first bands."}, "lowest_free_path_found": {"search": "PET-MAD relaxed 14 paths, towards 3 reversed states. The one that was kept, by its r²SCAN+rVV10 top, began as the route by the tetragonal structure, taken as a moving front. It has 3 high summits in PET-MAD, of which r²SCAN+rVV10 refined 1. No path began from the second, lower band with the layers changing roles, which might have led to a lower one.", "barrier_meV_per_formula_unit": {"r²SCAN+rVV10": 56.7, "r²SCAN": 54.4, "PBEsol": 52.9, "LDA": 50.7}, "r²SCAN+rVV10": {"barrier_eV_per_cell": 1.81, "barrier_over_the_lowest_uniform_one": 0.97, "rows_of_oxygen_at_the_top": {"under a fifth of the way": 0, "on their way": 7, "over four fifths of the way": 1}}, "top": {"r²SCAN+rVV10": {"a_b_c_A": [5.23, 5.07, 5.07], "angles_deg": [89.6, 90.2, 89.9], "volume_per_cation_site_A3": 33.61, "by_element": {"Sn": {"coordination": 5.4, "bond_A": 2.055, "bader_charge_e": 2.59}, "Hf": {"coordination": 6.3, "bond_A": 2.123, "bader_charge_e": 2.74}, "Zr": {"coordination": 6.4, "bond_A": 2.138, "bader_charge_e": 2.69}, "O": {"coordination": 3.2, "bond_A": 2.127, "bader_charge_e": -1.35}}, "mean_anion_shifts_from_fluorite_A": {"tetragonal_along_a": 0.308, "polar_along_c": -0.101, "antipolar_along_c": -0.07}, "mean_stress_in_the_plane_GPa": -0.5}, "gap_eV": {"r²SCAN+rVV10": 4.54, "HSE06": 5.65}}}, "changes": {"from": "Hf0.5Zr0.5O2 with Sn on 6.25% of the cation sites, stress-free", "the barrier to uniform reversal by the tetragonal structure, in meV per formula unit": {"r²SCAN+rVV10": 0.1, "r²SCAN": 0.6, "PBEsol": -0.1, "LDA": -0.2, "HSE06": 0.1, "methods_agree_on_the_sign": "too close to tell"}, "the barrier to uniform reversal with the layers changing roles, in meV per formula unit": {"r²SCAN+rVV10": -0.5, "r²SCAN": 3.2, "PBEsol": -4.8, "HSE06": 6.5, "methods_agree_on_the_sign": "no among these, but there is no value in LDA"}, "the barrier to uniform reversal across the cation planes, in meV per formula unit": {"r²SCAN+rVV10": 3.5, "r²SCAN": 2.9, "PBEsol": 3.0, "LDA": 5.2, "HSE06": 1.2, "methods_agree_on_the_sign": "too close to tell"}, "the barrier on the lowest free path found, in meV per formula unit": {"r²SCAN+rVV10": 0.3, "methods_agree_on_the_sign": "too close to tell", "note": "The two paths lead to different reversed states, by different routes, which the methods can rank differently."}, "the polarisation that reverses by the tetragonal structure, in μC/cm²": {"r²SCAN+rVV10": 0.0, "r²SCAN": 0.0, "PBEsol": 0.0, "LDA": 0.1, "methods_agree_on_the_sign": "too close to tell"}, "the polarisation that reverses across the cation planes, in μC/cm²": {"r²SCAN+rVV10": 0.0, "r²SCAN": 0.0, "PBEsol": 0.0, "LDA": 0.0, "methods_agree_on_the_sign": "too close to tell"}}, "r²SCAN+rVV10_structure_at_the_top_by_the_tetragonal_structure": {"cell_A": [[10.459, 0.058, 0.013], [-0.051, 10.131, 0.013], [-0.051, 0.058, 10.142]], "fractional_positions": {"Sn": "0.0016 0.9996 0.0292; 0.2698 0.5019 0.2742", "Hf": "0.9994 0.0035 0.5221; 0.0036 0.2479 0.7724; 0.9907 0.5036 0.5235; 0.9997 0.7475 0.2774; 0.2410 0.2533 0.5231; 0.2382 0.7475 0.5282; 0.5075 0.2469 0.2774; 0.5061 0.2478 0.7748; 0.4979 0.5019 0.0221; 0.4945 0.5048 0.5287; 0.5054 0.7500 0.2760; 0.7577 0.0047 0.7751; 0.7422 0.2446 0.0239; 0.7464 0.2446 0.5248; 0.7444 0.7494 0.0259", "Zr": "0.0014 0.2512 0.2694; 0.9919 0.5015 0.0271; 0.0058 0.7487 0.7793; 0.2585 0.0039 0.2776; 0.2530 0.9995 0.7735; 0.2452 0.2460 0.0230; 0.2564 0.5013 0.7763; 0.2464 0.7426 0.0294; 0.4932 0.0026 0.0252; 0.4924 0.0048 0.5279; 0.5058 0.7503 0.7734; 0.7540 0.9990 0.2741; 0.7510 0.4995 0.2737; 0.7566 0.5037 0.7744; 0.7484 0.7506 0.5266", "O": "0.1485 0.1126 0.1450; 0.1012 0.1283 0.3973; 0.1482 0.1216 0.6457; 0.0970 0.1118 0.8953; 0.0867 0.3536 0.1189; 0.1587 0.3751 0.3761; 0.0883 0.3637 0.6252; 0.1616 0.3537 0.8712; 0.1483 0.6140 0.1630; 0.0923 0.6365 0.4153; 0.1463 0.6226 0.6577; 0.1037 0.6167 0.9067; 0.0916 0.8571 0.1320; 0.1557 0.8750 0.3892; 0.0928 0.8690 0.6374; 0.1634 0.8567 0.8820; 0.3987 0.1327 0.1498; 0.3520 0.1365 0.3998; 0.3966 0.1350 0.6496; 0.3505 0.1267 0.8988; 0.3393 0.3878 0.1293; 0.4125 0.3890 0.3815; 0.3397 0.3899 0.6293; 0.4100 0.3815 0.8843; 0.4015 0.6299 0.1483; 0.3468 0.6360 0.3986; 0.3964 0.6339 0.6471; 0.3540 0.6268 0.9005; 0.3418 0.8843 0.1353; 0.4108 0.8889 0.3819; 0.3419 0.8863 0.6319; 0.4099 0.8835 0.8839; 0.6467 0.1186 0.1472; 0.6022 0.1151 0.3970; 0.6478 0.1194 0.6477; 0.6013 0.1203 0.8976; 0.5902 0.3647 0.1357; 0.6598 0.3588 0.3834; 0.5903 0.3646 0.6344; 0.6583 0.3689 0.8875; 0.6479 0.6179 0.1428; 0.5965 0.6136 0.3929; 0.6465 0.6184 0.6434; 0.6029 0.6206 0.8951; 0.5925 0.8640 0.1327; 0.6584 0.8589 0.3803; 0.5938 0.8663 0.6324; 0.6615 0.8676 0.8834; 0.8965 0.1260 0.1378; 0.8508 0.1333 0.3901; 0.8993 0.1324 0.6388; 0.8463 0.1480 0.8826; 0.8400 0.3793 0.1326; 0.9094 0.3883 0.3798; 0.8383 0.3863 0.6290; 0.9137 0.3955 0.8742; 0.8968 0.6274 0.1504; 0.8465 0.6301 0.3968; 0.8979 0.6314 0.6488; 0.8520 0.6386 0.8973; 0.8441 0.8762 0.1422; 0.9062 0.8837 0.3907; 0.8448 0.8847 0.6403; 0.9108 0.8948 0.8892"}}, "notes_on_the_results": {"doubts": ["In LDA the band with the layers changing roles settled on another way than in r²SCAN+rVV10, so its top (54.6 meV per formula unit) isn't counted as this route's barrier."]}, "run_times": ["tighter r²SCAN+rVV10 relaxations of the phases in our DFT code, 6 runs (96 atoms): 68 to 115 s each on 8 vCPUs (AMD EPYC 9755).", "one route's r²SCAN+rVV10 relaxations and elastic bands in our DFT code, with starts and steps from PET-MAD, 4 runs (96 atoms): 691 to 1,425 s each on 8 vCPUs (AMD EPYC 9755).", "a search for paths with PET-MAD, and its r²SCAN+rVV10 saddles in our DFT code, 2 runs (96 atoms): 974 to 1,472 s each on 16 vCPUs (Intel Xeon 6975P-C, Intel Xeon Platinum 8488C).", "r²SCAN+rVV10 single points in our DFT code, with a search for lower electronic states and Bader charges (96 atoms): 2,017 s on 8 vCPUs (AMD EPYC 9755).", "the phases, bands and saddle relaxed again in r²SCAN, in our DFT code, with steps from PET-MAD (96 atoms): 2,859 s on 8 vCPUs (AMD EPYC 9755).", "tighter r²SCAN relaxations of the phases in our DFT code (96 atoms): 345 s on 8 vCPUs (AMD EPYC 9755).", "r²SCAN single points in our DFT code, with a search for lower electronic states (96 atoms): 1,111 s on 8 vCPUs (AMD EPYC 9755).", "the phases, bands and saddle relaxed again in PBEsol, in our DFT code, with steps from PET-MAD (96 atoms): 1,409 s on 8 vCPUs (AMD EPYC 9755).", "tighter PBEsol relaxations of the phases in our DFT code (96 atoms): 206 s on 8 vCPUs (AMD EPYC 9755).", "PBEsol single points in our DFT code, with a search for lower electronic states (96 atoms): 293 s on 8 vCPUs (AMD EPYC 9755).", "the phases, bands and saddle relaxed again in LDA, in our DFT code, with steps from PET-MAD (96 atoms): 2,432 s on 8 vCPUs (AMD EPYC 9755).", "tighter LDA relaxations of the phases in our DFT code (96 atoms): 270 s on 8 vCPUs (AMD EPYC 9755).", "LDA single points in our DFT code, with a search for lower electronic states (96 atoms): 243 s on 8 vCPUs (AMD EPYC 9755).", "HSE06 single points in our DFT code, with a search for lower electronic states, 2 runs (96 atoms): 73 to 102 s each on one H100.", "r²SCAN+rVV10 single points in our DFT code, with a search for lower electronic states and Berry phases (96 atoms): 2,406 s on 8 vCPUs (AMD EPYC 9755).", "r²SCAN single points in our DFT code, with a search for lower electronic states and Berry phases (96 atoms): 3,037 s on 8 vCPUs (AMD EPYC 9755).", "PBEsol single points in our DFT code, with a search for lower electronic states and Berry phases (96 atoms): 574 s on 8 vCPUs (AMD EPYC 9755).", "LDA single points in our DFT code, with a search for lower electronic states and Berry phases (96 atoms): 640 s on 8 vCPUs (AMD EPYC 9755).", "r²SCAN+rVV10 single points in our DFT code, with a search for lower electronic states (96 atoms): 208 s on 8 vCPUs (AMD EPYC 9755)."]}